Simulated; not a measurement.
{"formula": "BaSr4In", "space_group": "P4/mmm", "property": "Bader charges", "method": {"name": "r²SCAN, with Bader's analysis of the density", "program": "our DFT code", "known_error": "In our tests on over 100 crystals, our DFT code's and VASP's mean charges of an element differed by 0.01 e in the median, and by about 0.3 e at most, in perchlorates, where our DFT code's match a calculation with all the electrons."}, "notes": ["Sites are numbered by element in the order of the structure's list, and are given only where an element's atoms differ by 0.05 e or more.", "A Bader charge is not an oxidation state: in a salt it's usually smaller, and in an alloy it also counts how the atoms share the space.", "Our own script averages the atoms' charges, and gives any maximum of the density on a bond between two like atoms of a non-metal or metalloid to those atoms."], "caution": "Some of these results are doubtful; see the notes after them.", "values": {"mean_charges_e": null}, "structure": {"cell": {"a": 4.104, "c": 17.857}, "sites": [["Ba", "1a", 0, 0, 0], ["Sr", "2g", 0, 0, 0.3885], ["Sr", "2h", 0.5, 0.5, 0.1982], ["In", "1d", 0.5, 0.5, 0.5]], "relaxed_in": "r²SCAN", "starting_structure": "a calculated one from the Alexandria database"}, "ground_state": {"method": "r²SCAN", "program": "our DFT code", "energy_above_hull_meV_per_atom": 38, "magnetic_order": "antiferromagnetic"}, "notes_on_the_results": {"notes": ["A run for this analysis departs from the ground state's: the energy differs by over 25 meV per atom and a moment differs by 0.16 μB. So one of the two isn't converged, or they are in different states. For that reason its figures, which follow, don't count as the crystal's values.", "Bader charges, in e, as each element's mean: Ba +0.31, Sr +0.41 and In −1.95.", "Where an element's atoms differ, their charges by site are: Sr1 +1.09 and Sr2 −0.27.", "The atoms' regions have mean volumes, in Å³, of: Ba 54.0, Sr 46.8 and In 59.8.", "The remaining notes are on the crystal's structure and ground state.", "DFT often gives a metal weak moments that the real one lacks, so this one's may not be real."]}, "run_times": {"this_property": ["Our DFT code, r²SCAN single point with Bader charges, 2 runs (12 atoms, 144 k-points, spin-polarised): 47 to 48 s each on 16 vCPUs (AMD EPYC)."]}}